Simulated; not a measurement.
{"formula": "CaTiF6", "space_group": "Fm-3m", "property": "band gap", "method": {"name": "HSE06, without phonons or spin–orbit coupling, but for the values that name the coupling", "program": "dft", "known_error": "We have no test on such crystals, and in our tests on other compounds of early transition metals HSE06 was usually wider than the measured gap, mostly an edge of absorption, by 0.4 to 1.0 eV."}, "notes": ["The remaining notes are on the crystal's structure and ground state.", "A measured crystal that otherwise matches it is reported with a distortion to a lower symmetry, which the calculated one lacks."], "structure": {"cell": {"a": 8.241}, "sites": [["Ca", "4a", 0, 0, 0], ["Ti", "4b", 0.5, 0.5, 0.5], ["F", "24e", 0.2731, 0, 0]], "relaxed_in": "r²SCAN", "starting_structure": "a measured one from the Crystallography Open Database"}, "values": {"band_gap_eV": 7.06, "gap_type": "direct", "valence_top_at": "Γ", "conduction_bottom_at": "Γ", "least_direct_gap_eV": 7.06, "band_gap_with_spin_orbit_eV": 7.04}, "ground_state": {"method": "r²SCAN", "program": "dft", "energy_above_hull_meV_per_atom": 0, "band_gap_eV": 5.39, "magnetic_order": "none"}, "notes_on_the_results": {"notes": ["The gap with spin–orbit coupling is HSE06's, less the 0.02 eV that the coupling takes from the gap in r²SCAN on this structure.", "The remaining notes are on the crystal's structure and ground state.", "The crystal's relaxation began in space group R-3m with 8 atoms in the primitive cell, and ended within 0.03 Å of the higher symmetry of space group Fm-3m."]}, "run_times": {"this_property": ["HSE06 single point (8 atoms, 50 k-points): 7 s on 16 vCPUs (AMD EPYC).", "r²SCAN+SOC single point with band energies (8 atoms, 4×4×4 k-mesh, with a search for the band edges): 19 s on 16 vCPUs (AMD EPYC).", "Together these used 6.9 vCPU-minutes.", "Of these, the runs added for a study of the band edges with spin–orbit coupling used 5.1 vCPU-minutes."]}}